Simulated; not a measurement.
{"material": "GaN with Y on 4.17% of the cation sites, stress-free", "wanted": "its permittivity, stiffness and piezoelectric constants", "series": ["GaN with 2 X on cation sites, in a cell of 48 formula units, stress-free: the element X changes", "Wurtzites with 2 Y on cation sites, in a cell of 48 formula units, stress-free: the host changes", "GaN with n Y on cation sites, in a cell of 48 formula units, stress-free: the number n changes"], "method": "Plane-wave PAW DFT in our DFT code, at 0 K, in a neutral periodic cell of 48 formula units, Ga46Y2N48, with a smooth cutoff centred at 570 eV (510 in HSE06). Structures were searched with the learned potential PET-MAD, and relaxed on the forces of r²SCAN+rVV10. The cations are in one fixed quasi-random arrangement. The cell's a and c are relaxed, and it keeps its hexagonal shape. Values in r²SCAN, PBEsol, LDA and HSE06 are each relaxed again in that functional, on its own lattice. Gaps are between the last filled and the first empty level on four k-points that include Γ, after a search for lower electronic states. Optical permittivities and Born charges are by perturbation theory, on k-points that our DFT code refines. The ions' harmonic response, the stiffness and the Berry phases are by finite differences on a shifted 2×2×2 k-mesh, and in HSE06 on those four points.", "definitions": "Permittivities are relative and at fixed strain, stiffnesses are at fixed field, and piezoelectric constants are the proper ones. All are those of one domain, with no part from moving walls, hopping defects or a change of phase. Axis 3 is c, from a cation to the anion that it bonds along c, and the tensors are averaged about it. d33f = e33/C33 and e31f = e31 − e33·C13/C33 are a clamped film's, kt² = e33²/(e33² + ε₀·ε33·C33), and the sound speed is the longitudinal one at open circuit. The effective polar frequency is that at which one vibration with all the Born charges' strength would give the ions' part of the permittivity. The shifts are means along axis 3, for a field or a strain along it, and linearity is tested only there. Coordinations are Hoppe's effective ones.", "known_errors": ["Mean errors of r²SCAN+rVV10 against measurements at room temperature, with marks that were set beforehand: undoped wurtzites' stiffness, 5% on 15 values (mark 10%); undoped wurtzites' piezoelectric constants, 17% on 6 values (mark 20%); undoped wurtzites' static permittivity, 8% on 5 values (mark 15%); d33 in wurtzite alloys other than AlScN, 57% on 4 values (mark 30%), which misses; their gain in d33, 37% on 6 changes with doping (mark 50%); wurtzites' optical permittivity, 12% on 11 values (mark 10%) and 37% on 5 changes with doping (mark 50%), which misses.", "For GaN alone, the sizes were off by these amounts: static permittivity +0 to +1% (2 values); stiffness −2 to +5% (5 values); optical permittivity +1% (1 value).", "Most alloys' measured values are films' or resonators', and laboratories differ by up to about half, so that error may not all be the method's. Strained films, GaN's piezoelectric constants and hosts other than AlN, GaN and ZnO weren't checked against measurements.", "Against denser k-meshes, in three alloys, the semilocal permittivities, stiffnesses and e33 moved by 0.2% at most, and the shears' e by under 2%.", "In 8 polar cells VASP, along our DFT code's patterns of shifts, differed on average by 12.6% in the ions' part of ε33, 1.2% in e33 and 0.3% in C33.", "In 12 nitride alloys, the standard deviation between two or three quasi-random arrangements was 0 to 8% in e33, 1 to 12% in d33f and 0 to 5% in ε33."], "phases": {"wurtzite": {"static_permittivity_33": {"r²SCAN+rVV10": 10.96, "r²SCAN": 11.05, "PBEsol": 11.62, "LDA": 11.14, "HSE06": 10.69}, "static_permittivity_11": {"r²SCAN+rVV10": 9.84, "r²SCAN": 9.91, "PBEsol": 10.42, "LDA": 10.02, "HSE06": 9.54}, "optical_permittivity_33": {"r²SCAN+rVV10": 5.64, "r²SCAN": 5.63, "PBEsol": 6.14, "LDA": 5.94, "HSE06": 5.3}, "optical_permittivity_11": {"r²SCAN+rVV10": 5.49, "r²SCAN": 5.48, "PBEsol": 5.97, "LDA": 5.78, "HSE06": 5.17}, "e33_C_per_m2": {"r²SCAN+rVV10": 0.92, "r²SCAN": 0.85, "PBEsol": 0.88, "LDA": 0.94, "HSE06": 0.9}, "e31_C_per_m2": {"r²SCAN+rVV10": -0.47, "r²SCAN": -0.44, "PBEsol": -0.46, "LDA": -0.5, "HSE06": -0.45}, "e15_C_per_m2": {"r²SCAN+rVV10": -0.33, "r²SCAN": -0.3, "PBEsol": -0.31, "LDA": -0.34, "HSE06": -0.31}, "d33_pm_per_V": {"r²SCAN+rVV10": 3.5, "r²SCAN": 3.3, "PBEsol": 3.6, "LDA": 3.6, "HSE06": 3.4}, "d31_pm_per_V": {"r²SCAN+rVV10": -1.8, "r²SCAN": -1.6, "PBEsol": -1.8, "LDA": -1.8, "HSE06": -1.7}, "d15_pm_per_V": {"r²SCAN+rVV10": -3.7, "r²SCAN": -3.3, "PBEsol": -3.7, "LDA": -3.8, "HSE06": -3.3}, "d33f_pm_per_V": {"r²SCAN+rVV10": 2.5, "r²SCAN": 2.35, "PBEsol": 2.53, "LDA": 2.54, "HSE06": 2.46}, "e31f_C_per_m2": {"r²SCAN+rVV10": -0.73, "r²SCAN": -0.68, "PBEsol": -0.71, "LDA": -0.77, "HSE06": -0.7}, "thickness_coupling_kt2_percent": {"r²SCAN+rVV10": 2.3, "r²SCAN": 2.0, "PBEsol": 2.1, "LDA": 2.4, "HSE06": 2.3}, "C33_GPa": {"r²SCAN+rVV10": 368, "r²SCAN": 364, "PBEsol": 347, "LDA": 371, "HSE06": 366}, "C11_GPa": {"r²SCAN+rVV10": 342, "r²SCAN": 339, "PBEsol": 323, "LDA": 344, "HSE06": 346}, "C12_GPa": {"r²SCAN+rVV10": 135, "r²SCAN": 131, "PBEsol": 127, "LDA": 137, "HSE06": 132}, "C13_GPa": {"r²SCAN+rVV10": 105, "r²SCAN": 101, "PBEsol": 99, "LDA": 108, "HSE06": 103}, "C44_GPa": {"r²SCAN+rVV10": 90, "r²SCAN": 91, "PBEsol": 85, "LDA": 89, "HSE06": 94}, "sound_speed_along_c_km_per_s": {"r²SCAN+rVV10": 7.87, "r²SCAN": 7.84, "PBEsol": 7.66, "LDA": 7.82, "HSE06": 7.87}, "gap_eV": {"r²SCAN+rVV10": 2.38, "r²SCAN": 2.38, "PBEsol": 1.92, "LDA": 2.14, "HSE06": 3.22}, "lattice_constants_A": {"r²SCAN+rVV10": [3.202, 5.199], "r²SCAN": [3.21, 5.209], "PBEsol": [3.207, 5.208], "LDA": [3.177, 5.163], "HSE06": [3.21, 5.201]}, "what_explains_them_in_r²SCAN+rVV10": {"c_over_a": 1.623, "mean_u": 0.3776, "least_and_most_buckling_of_a_column_A": [0.49, 0.67], "volume_per_cation_site_A3": 23.09, "density_g_per_cm3": 6.08, "by_element": {"Ga": {"coordination": 4.0, "bond_A": 1.948, "bader_charge_e": 1.66, "born_charge_11_33_e": [2.64, 2.77], "shift_against_N_pm_per_MV_per_cm": 0.23, "shift_against_N_pm_per_percent_of_strain": 0.81}, "Y": {"coordination": 4.0, "bond_A": 2.19, "bader_charge_e": 2.0, "born_charge_11_33_e": [3.22, 3.46], "shift_against_N_pm_per_MV_per_cm": 0.4, "shift_against_N_pm_per_percent_of_strain": 3.11}, "N": {"coordination": 3.9, "bond_A": 1.952, "bader_charge_e": -1.67, "born_charge_11_33_e": [-2.67, -2.8]}}, "effective_polar_frequency_11_33_per_cm": [546, 518], "ions'_part_of_the_permittivity_33": {"linear": 5.33, "between fields of ±1 MV/cm": 5.33}, "with_the_ions_clamped": {"e33_C_per_m2": -0.87, "C33_GPa": 444}, "ions'_part_of_e33_C_per_m2": {"linear": 1.79, "between strains of ±0.5%": 1.79}}}}, "changes": {"from": "GaN, stress-free", "the wurtzite phase's static permittivity along c": {"r²SCAN+rVV10": 0.42, "r²SCAN": 0.42, "PBEsol": 0.43, "LDA": 0.44, "HSE06": 0.41, "methods_agree_on_the_sign": "yes"}, "the wurtzite phase's e33, in C/m²": {"r²SCAN+rVV10": 0.13, "r²SCAN": 0.12, "PBEsol": 0.13, "LDA": 0.13, "HSE06": 0.13, "methods_agree_on_the_sign": "yes"}, "the wurtzite phase's d33 with its plane clamped, in pm/V": {"r²SCAN+rVV10": 0.54, "r²SCAN": 0.53, "PBEsol": 0.57, "LDA": 0.56, "HSE06": 0.54, "methods_agree_on_the_sign": "yes"}, "the wurtzite phase's thickness coupling kt², in %": {"r²SCAN+rVV10": 0.7, "r²SCAN": 0.6, "PBEsol": 0.6, "LDA": 0.7, "HSE06": 0.7, "methods_agree_on_the_sign": "yes"}, "the wurtzite phase's C33, in GPa": {"r²SCAN+rVV10": -36, "r²SCAN": -35, "PBEsol": -35, "LDA": -38, "HSE06": -35, "methods_agree_on_the_sign": "yes"}}, "r²SCAN+rVV10_structure_of_the_wurtzite_phase": {"cell_A": [[9.607, 0.0, 0.0], [0.0, 11.093, 0.0], [0.0, 0.0, 10.398]], "fractional_positions": {"Ga": "0.9998 0.0015 0.9999; 0.1651 0.2519 0.9996; 0.0026 0.1674 0.2506; 0.1657 0.4191 0.2500; 0.9973 0.9989 0.5001; 0.1650 0.2569 0.5001; 0.0007 0.1667 0.7493; 0.1665 0.4176 0.7500; 0.9995 0.4999 0.0001; 0.1663 0.7479 0.0003; 0.0023 0.6672 0.2501; 0.1614 0.9135 0.2456; 0.9971 0.4994 0.5001; 0.1620 0.7455 0.4996; 0.0007 0.6657 0.7502; 0.1656 0.9155 0.7553; 0.3324 0.0009 0.0024; 0.5007 0.2501 0.0000; 0.3306 0.1732 0.2466; 0.4992 0.4117 0.2496; 0.5016 0.2557 0.4996; 0.3327 0.1682 0.7548; 0.4986 0.4160 0.7504; 0.3332 0.4999 0.0002; 0.4950 0.7511 0.9956; 0.3293 0.6676 0.2502; 0.5004 0.9183 0.2449; 0.3336 0.5006 0.4991; 0.5034 0.7460 0.5058; 0.3319 0.6658 0.7493; 0.5009 0.9176 0.7553; 0.6681 0.0011 0.9999; 0.8341 0.2487 0.0001; 0.6667 0.1660 0.2496; 0.8347 0.4102 0.2494; 0.6705 0.9983 0.4991; 0.8336 0.2478 0.4999; 0.6665 0.1667 0.7494; 0.8349 0.4146 0.7508; 0.6671 0.4944 0.9964; 0.8382 0.7531 0.9964; 0.8381 0.9215 0.2498; 0.6696 0.4972 0.5066; 0.8349 0.7510 0.5056; 0.6675 0.6660 0.7525; 0.8337 0.9183 0.7500", "Y": "0.3337 0.0008 0.4933; 0.6665 0.6668 0.2467", "N": "0.0018 0.0043 0.1867; 0.1642 0.2542 0.1868; 0.0020 0.1664 0.4394; 0.1644 0.4217 0.4381; 0.0013 0.0000 0.6887; 0.1669 0.2510 0.6889; 0.0007 0.1670 0.9371; 0.1664 0.4178 0.9382; 0.9978 0.5003 0.1886; 0.1659 0.7474 0.1871; 0.9960 0.6637 0.4388; 0.1474 0.9053 0.4307; 0.9994 0.4995 0.6882; 0.1662 0.7500 0.6882; 0.0010 0.6653 0.9370; 0.1658 0.9154 0.9432; 0.3299 0.0035 0.1950; 0.5001 0.2473 0.1870; 0.3328 0.1893 0.4314; 0.5028 0.4209 0.4386; 0.3325 0.0003 0.7055; 0.4994 0.2496 0.6885; 0.3324 0.1681 0.9425; 0.4978 0.4157 0.9373; 0.3343 0.5000 0.1892; 0.4797 0.7587 0.1790; 0.3339 0.6676 0.4396; 0.5203 0.9040 0.4301; 0.3332 0.4997 0.6873; 0.4995 0.7507 0.6940; 0.3313 0.6651 0.9361; 0.5007 0.9188 0.9419; 0.6686 0.0003 0.1873; 0.8353 0.2454 0.1884; 0.6654 0.1660 0.4386; 0.8331 0.4135 0.4387; 0.6661 0.0000 0.6880; 0.8336 0.2487 0.6879; 0.6668 0.1672 0.9377; 0.8356 0.4145 0.9376; 0.6674 0.4794 0.1810; 0.8525 0.7616 0.1812; 0.6705 0.6629 0.4587; 0.8342 0.9164 0.4387; 0.6673 0.4979 0.6943; 0.8346 0.7510 0.6934; 0.6673 0.6662 0.9444; 0.8338 0.9193 0.9367"}}, "run_times": ["one phase's search with PET-MAD, and its r²SCAN+rVV10 relaxations in our DFT code (96 atoms): 139 s on 4 vCPUs (AMD EPYC).", "one phase's search with PET-MAD, and its r²SCAN+rVV10 relaxations in our DFT code (96 atoms): 109 s on 8 vCPUs (AMD EPYC).", "r²SCAN+rVV10 relaxations and responses to fields and strains, for 1 phase, in our DFT code (96 atoms): 119 s on one H100.", "the phases relaxed again in r²SCAN, in our DFT code, with steps from PET-MAD (96 atoms): 70 s on 4 vCPUs (AMD EPYC).", "r²SCAN relaxations and responses to fields and strains, for 1 phase, in our DFT code (96 atoms): 71 s on one H200.", "the phases relaxed again in PBEsol, in our DFT code, with steps from PET-MAD (96 atoms): 37 s on 4 vCPUs (AMD EPYC).", "PBEsol relaxations and responses to fields and strains, for 1 phase, in our DFT code (96 atoms): 68 s on one H100.", "the phases relaxed again in LDA, in our DFT code, with steps from PET-MAD (96 atoms): 52 s on 4 vCPUs (AMD EPYC).", "LDA relaxations and responses to fields and strains, for 1 phase, in our DFT code (96 atoms): 53 s on one H200.", "HSE06 relaxations and responses to fields and strains, for 1 phase, in our DFT code (96 atoms): 205 s on one H200."]}